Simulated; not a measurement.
{"material": "amorphous Pb₁₀Te₉₀ oxide", "nominal_atomic_percent": {"O": 65.52, "Pb": 3.45, "Te": 31.03}, "how_its_cells_were_made": "The learned potential PET-MAD-S 1.6 cooled 6 melts of about 100 atoms (starting temperature 2600 to 3000 K) at 57 to 67 K/ps, with its pressure corrected to DFT's, to 45% of their starting temperature, and then to 300 K in a few ps. VASP, in r²SCAN+rVV10 without spin, then relaxed each glass's atoms and volume at 0 K. Springs kept the hot anions from pairing. So fast a quench leaves more disorder than a real glass has, and the composition may really crystallise or unmix.", "cell": "Number 5 of 6. One cell's values scatter about the glass's.", "atoms_in_the_cell": {"O": 65, "Pb": 3, "Te": 31}, "structure": {"method": "A learned potential's quench, last relaxed in r²SCAN+rVV10 by our DFT code.", "cubic_cell_side_angstrom": 11.772, "positions_angstrom": {"O": [[7.82, 1.01, 11.15], [5.62, 6.77, 3.51], [11.65, 3.04, 10.78], [6.27, 5.02, 10.15], [8.8, 6.52, 9.57], [11.49, 11.66, 2.12], [8.69, 9.44, 10.31], [7.81, 7.69, 2.78], [3.16, 1.65, 0.26], [10.03, 2.89, 3.77], [10.65, 0.18, 11.23], [10.25, 2.16, 1.18], [10.19, 10.44, 4.39], [11.39, 5.01, 4.82], [9.62, 4.17, 8.79], [2.47, 4.79, 5.41], [4.69, 4.05, 1.96], [1.12, 3.92, 7.66], [1.82, 5.17, 2.86], [5.23, 2.06, 9.83], [1.01, 2.27, 5.28], [7.07, 10.38, 0.52], [2.86, 11.21, 9.69], [5.38, 5.27, 5.98], [3.92, 3.91, 8.43], [9.13, 5.5, 3.12], [3.64, 8.25, 2.51], [6.35, 10.95, 9.42], [10.11, 6.46, 7.13], [4.23, 9.28, 8.99], [5.61, 6.76, 8.22], [1.27, 10.53, 4.15], [2.32, 6.27, 9.2], [5.69, 6.14, 0.56], [4.71, 2.82, 4.54], [9.39, 11.6, 9.06], [3.6, 10.86, 1.41], [10.91, 4.51, 1.56], [3.38, 8.75, 11.61], [2.03, 1.38, 7.82], [8.4, 8.74, 5.37], [4.08, 4.21, 11.28], [5.54, 10.2, 6.7], [8.6, 4.83, 0.21], [1.28, 10.06, 11.5], [6.0, 9.49, 3.74], [5.2, 1.14, 2.22], [9.4, 1.38, 5.8], [11.06, 1.73, 8.47], [9.81, 9.82, 1.01], [6.72, 4.54, 3.64], [8.15, 1.86, 8.23], [4.54, 0.18, 4.72], [1.34, 4.79, 0.18], [3.03, 10.5, 6.84], [9.93, 9.33, 7.96], [6.55, 7.97, 10.45], [0.33, 11.01, 8.6], [9.97, 7.39, 0.02], [4.26, 7.91, 5.88], [7.54, 11.4, 4.83], [8.8, 4.26, 5.99], [1.29, 7.43, 1.13], [1.09, 6.68, 6.73], [6.5, 1.53, 6.25]], "Pb": [[6.15, 3.46, 7.94], [7.29, 8.92, 8.45], [10.68, 8.43, 6.08]], "Te": [[9.45, 1.72, 9.66], [10.5, 10.1, 9.58], [1.18, 5.98, 4.7], [10.36, 3.27, 5.6], [0.31, 3.12, 0.78], [0.86, 0.94, 9.25], [4.79, 4.64, 3.82], [2.18, 9.34, 1.37], [4.17, 9.91, 5.38], [3.56, 2.88, 9.99], [6.29, 11.71, 11.2], [5.92, 1.32, 4.2], [11.64, 11.66, 4.1], [9.21, 3.79, 2.15], [5.86, 4.28, 0.32], [2.28, 2.89, 6.43], [4.36, 11.05, 8.23], [8.45, 8.7, 0.28], [3.34, 0.9, 1.92], [5.26, 6.68, 10.25], [2.41, 5.92, 1.22], [8.19, 9.87, 3.91], [9.9, 5.7, 10.91], [0.8, 5.71, 8.35], [8.71, 5.46, 7.81], [9.82, 0.11, 1.13], [2.39, 9.36, 10.03], [5.57, 8.27, 2.31], [8.05, 0.48, 6.73], [7.65, 6.28, 4.07], [4.19, 6.36, 6.97]]}}, "density": {"method": "The volume that VASP's r²SCAN+rVV10 gave after the learned potential's quench.", "known_error": "It was 4% from the measured density (root mean square) in 45 oxide glasses and dense films.", "g_per_cm3": 5.72}, "thermal_conductivity": {"method": "Calculated by the harmonic theory of Allen and Feldman, in r²SCAN+rVV10 without spin, by our plane-wave PAW DFT code. That relaxed the cell's atoms again at its volume, to 0.003 eV/Å, and found its force constants by perturbation theory, at 500 eV and Γ. They were interpolated to 4×4×4 wavevectors, with the long-ranged forces of the Born charges. A mode's diffusivity sums its couplings to the others by the heat flux, and we gave that sum's delta function a Gaussian's standard deviation of 0.86 meV, which is four spacings of the lower half of the modes. The modes have Bose–Einstein statistics, and the structure is frozen at every temperature. Anharmonicity, the long free paths of sound waves, any electrons' heat and a film's interfaces are left out.", "known_error": "It usually reads low, and it failed its check on films. For about 55 bulk oxide glasses at room temperature, it gave a median 0.8 of the measured value, and 0.65 to 1.1 for eight in ten. About a quarter of those were measured as diffusivities, which we multiplied by our own heat capacities. For 19 oxide and nitride films the median was 0.8 too, but that range was 0.5 to 1.6, and it predicted the changes between one laboratory's films no better than assuming none. In–Zn and In–Ga–Zn oxides read 0.45 to 0.75, and no oxide of Hf or Zr could be checked. Other temperatures are nearly unchecked, and the cold values can be much lower still, as Si₃N₄'s was at 100 K.", "at_300_k_w_per_m_k": 0.472, "along_x_y_and_z_at_300_k_w_per_m_k": [0.361, 0.55, 0.504], "by_temperature_w_per_m_k": {"100 K": 0.267, "150 K": 0.344, "200 K": 0.4, "250 K": 0.441, "300 K": 0.472, "400 K": 0.511, "500 K": 0.533, "600 K": 0.546}}, "dielectric_response": {"method": "Perturbation theory in r²SCAN+rVV10 by our DFT code, on a shifted 2×2×2 mesh, with the ions' part from the harmonic modes at Γ. One soft mode can dominate that part in a cell.", "known_error": "These weren't themselves checked against measurements. In 356 oxide cells both constants were a median 2% above those of a method in VASP, whose static constant erred by about 25% against measured oxides. That one was 1.6 to 1.8 times too high for five of nine films with much La or Zr, and only 0.4 to 0.6 of the four highest measured constants, those of Nb₂O₅, SrTa₂O₆, LaLuO₃ and a bismuth borate.", "electronic_dielectric_constant": 4.53, "static_dielectric_constant": 27.3, "mean_born_charges_e": {"O": -2.2, "Pb": 3.24, "Te": 4.29}}, "run_times": ["r²SCAN+rVV10 relaxation, perturbation theory with a field and Allen–Feldman sums in our DFT code (99 atoms): 781 s on 16 vCPUs (AMD EPYC)."]}